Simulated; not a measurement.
{"material": "amorphous As₃₉Sb₂₄Se₃₇", "nominal_atomic_percent": {"As": 39.0, "Sb": 24.0, "Se": 37.0}, "how_its_cells_were_made": "A learned potential (a NEP) cooled 6 melts of about 100 atoms (starting temperature 1200 K) at 0.7 K/ps, under 0.3 GPa, and another, PET-MAD, annealed them. VASP, in r²SCAN+rVV10 without spin, then relaxed each glass's atoms and volume at 0 K. The melts were cooled under a load, which was chosen to bring six trial glasses near their measured densities. So fast a quench leaves more disorder than a real glass has, and the composition may really crystallise or unmix.", "cell": "Number 1 of 6. One cell's values scatter about the glass's.", "atoms_in_the_cell": {"As": 38, "Sb": 24, "Se": 36}, "structure": {"method": "A learned potential's quench, last relaxed in r²SCAN+rVV10 by our DFT code.", "cubic_cell_side_angstrom": 14.114, "positions_angstrom": {"As": [[8.14, 0.18, 12.89], [11.09, 11.44, 4.61], [7.36, 5.22, 3.03], [13.05, 3.09, 8.06], [5.18, 13.43, 3.79], [0.21, 8.41, 5.26], [5.33, 8.63, 9.38], [6.74, 7.97, 0.53], [7.68, 0.56, 1.13], [9.0, 10.83, 0.44], [11.95, 7.8, 5.0], [8.44, 2.95, 11.79], [5.25, 11.62, 0.66], [6.35, 2.77, 10.46], [3.14, 9.27, 10.36], [1.78, 10.59, 7.22], [11.96, 9.1, 7.17], [13.19, 5.27, 6.98], [13.82, 9.57, 9.91], [1.53, 8.58, 8.66], [7.8, 3.37, 4.73], [9.27, 12.93, 1.72], [1.38, 13.98, 3.72], [1.45, 3.2, 5.33], [4.14, 1.93, 5.69], [2.47, 1.75, 8.47], [14.01, 10.84, 5.63], [8.79, 11.98, 3.93], [5.34, 1.76, 3.52], [6.92, 10.17, 1.67], [12.9, 7.39, 10.35], [0.56, 1.58, 6.92], [1.56, 5.24, 6.78], [3.27, 13.69, 5.35], [1.25, 1.23, 10.61], [10.38, 10.94, 6.96], [8.31, 11.88, 12.43], [6.62, 13.36, 5.85]], "Sb": [[5.28, 0.86, 12.04], [7.63, 10.88, 9.19], [13.23, 5.06, 0.82], [10.6, 7.43, 8.75], [11.7, 1.3, 0.21], [2.26, 4.29, 9.22], [4.15, 6.31, 4.5], [4.28, 10.76, 6.13], [5.8, 5.12, 11.76], [13.91, 3.59, 10.6], [10.44, 13.76, 10.49], [2.91, 10.31, 0.87], [13.56, 11.81, 13.93], [5.81, 11.07, 12.29], [1.21, 7.54, 12.64], [10.74, 1.82, 7.43], [3.39, 2.25, 1.71], [13.23, 4.18, 4.48], [7.28, 6.18, 6.92], [9.84, 2.46, 3.08], [1.33, 8.25, 2.85], [9.23, 5.07, 0.37], [11.46, 8.37, 12.41], [3.29, 11.97, 10.25]], "Se": [[2.85, 2.2, 12.11], [8.4, 5.39, 11.34], [5.54, 2.29, 0.11], [8.75, 0.03, 4.95], [9.65, 9.31, 10.22], [5.37, 4.55, 6.48], [12.13, 13.94, 8.45], [3.74, 8.98, 3.6], [9.29, 4.66, 6.16], [4.73, 8.36, 7.04], [11.65, 13.43, 1.94], [2.41, 13.89, 1.54], [5.07, 12.06, 8.29], [5.03, 5.02, 2.41], [1.3, 12.41, 8.63], [10.98, 9.34, 3.44], [3.28, 7.83, 0.16], [8.31, 13.46, 9.0], [6.05, 1.25, 7.01], [7.05, 7.16, 4.42], [1.68, 5.7, 3.21], [8.19, 9.96, 6.8], [9.12, 7.65, 0.79], [10.64, 4.96, 2.6], [4.91, 6.24, 9.55], [10.35, 2.32, 10.41], [11.42, 4.9, 13.04], [13.63, 2.49, 1.45], [1.68, 11.1, 12.73], [0.93, 11.58, 3.55], [6.5, 8.58, 12.31], [13.25, 14.11, 12.66], [1.13, 4.94, 13.19], [11.84, 1.9, 4.89], [13.4, 8.26, 0.16], [11.84, 10.98, 12.19]]}}, "density": {"method": "The volume that VASP's r²SCAN+rVV10 gave after the learned potential's quench.", "known_error": "It was about 4% under the measured density in 32 chalcogenide glasses and films.", "g_per_cm3": 5.09}, "thermal_conductivity": {"method": "Calculated by the harmonic theory of Allen and Feldman, in r²SCAN+rVV10 without spin, by our plane-wave PAW DFT code. That relaxed the cell's atoms again at its volume, to 0.003 eV/Å, and found its force constants by perturbation theory, at 300 eV and Γ. They were interpolated to 4×4×4 wavevectors, with the long-ranged forces of the Born charges. A mode's diffusivity sums its couplings to the others by the heat flux, and we gave that sum's delta function a Gaussian's standard deviation of 0.38 meV, which is four spacings of the lower half of the modes. The modes have Bose–Einstein statistics, and the structure is frozen at every temperature. Anharmonicity, the long free paths of sound waves, any electrons' heat and a film's interfaces are left out.", "known_error": "It usually reads low, and it failed its check on changes. For about 35 chalcogenide glasses and films at room temperature, it gave a median of about 0.75 of the measured value, and 0.6 to 1.15 for eight in ten. Most bulk selenides read about 0.7, as did Ge₂Sb₂Te₅, the best-measured film, while one laboratory's films and two Te-rich glasses mostly read high. It followed the changes among bulk Ge–Ga–Se glasses, but among like tellurides it did worse than assuming none. Other temperatures are unchecked, and many such glasses soften or crystallise below 600 K.", "cautions": ["Some of these results are doubtful; see the notes after them."], "at_300_k_w_per_m_k": 0.162, "along_x_y_and_z_at_300_k_w_per_m_k": [0.171, 0.149, 0.166], "by_temperature_w_per_m_k": {"100 K": 0.146, "150 K": 0.155, "200 K": 0.159, "250 K": 0.161, "300 K": 0.162, "400 K": 0.163, "500 K": 0.164, "600 K": 0.164}, "notes_on_the_results": {"cautions": ["In this cell, some interpolated modes away from Γ are imaginary, and are left out."]}}, "dielectric_response": {"method": "Perturbation theory in r²SCAN+rVV10 by our DFT code, on one shifted k-point, with the ions' part from the harmonic modes at Γ. One soft mode can dominate that part in a cell.", "known_error": "These weren't checked against measurements, and defect levels in a quenched cell's gap can inflate them. In 99 chalcogenide cells the electronic constant was a median 6% above that of a method in VASP, and the static one 9%. In this cell, the program warned that the k-points may be too few for this response.", "electronic_dielectric_constant": 14.2, "static_dielectric_constant": 29.3, "mean_born_charges_e": {"As": 0.22, "Sb": 2.87, "Se": -2.14}}, "run_times": ["r²SCAN+rVV10 relaxation, perturbation theory with a field and Allen–Feldman sums in our DFT code (98 atoms): 1,044 s on 16 vCPUs (AMD EPYC)."]}